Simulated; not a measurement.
{"formula": "TlLa(SeO3)2", "space_group": "C2/c", "property": "electric field gradients and quadrupole couplings", "method": {"name": "r²SCAN", "program": "dft", "known_error": "In our tests on 74 crystals, 83 quadrupole couplings of various elements lay typically 10% from the measured ones, and within 25% four times in five, though small ones can be far off."}, "notes": ["The gradients are for atoms at rest. Vzz is the tensor's principal value of largest size. A coupling is the size of eQVzz/h, for the isotope's tabulated quadrupole moment Q (Stone, IAEA, INDC(NDS)-0833, 2021). A site's number counts its element's sites in the structure's order.", "Spin–orbit coupling is left out, which can move the gradients at and beside Tl. In our tests it moved some heavy elements' by next to nothing, and Bi's in Bi₂Se₃ by over half.", "We haven't compared a gradient at Tl with measurement, so the known error doesn't cover it.", "The remaining notes are on the crystal's structure and ground state.", "The gap in r²SCAN is typically 20 to 30% too narrow, by our tests."], "values": {"sites": {"Tl": {"Vzz_1e21_V_per_m2": -12.5, "asymmetry": 0.63}, "La": {"Vzz_1e21_V_per_m2": 8.91, "asymmetry": 0.6, "Vzz_axis": "at 54° to its shortest bond (to O)", "isotope": "139La", "quadrupole_coupling_size_MHz": 44.4, "highest_NQR_line_MHz": 9.16}, "Se": {"Vzz_1e21_V_per_m2": -34.9, "asymmetry": 0.2}, "O1": {"Vzz_1e21_V_per_m2": 12.9, "asymmetry": 0.07, "isotope": "17O", "quadrupole_coupling_size_MHz": 7.97, "highest_NQR_line_MHz": 2.39}, "O2": {"Vzz_1e21_V_per_m2": 12.9, "asymmetry": 0.13, "isotope": "17O", "quadrupole_coupling_size_MHz": 8.0, "highest_NQR_line_MHz": 2.39}, "O3": {"Vzz_1e21_V_per_m2": 13.5, "asymmetry": 0.18, "isotope": "17O", "quadrupole_coupling_size_MHz": 8.37, "highest_NQR_line_MHz": 2.49}}}, "structure": {"cell": {"a": 8.665, "b": 10.941, "c": 7.784, "beta": 106.44}, "sites": [["Tl", "4e", 0, 0.1624, 0.25], ["La", "4e", 0, 0.562, 0.25], ["Se", "8f", 0.2044, 0.1221, 0.8035], ["O", "8f", 0.0939, 0.3862, 0.074], ["O", "8f", 0.1857, 0.2687, 0.7326], ["O", "8f", 0.2232, 0.0403, 0.6264]], "relaxed_in": "r²SCAN", "starting_structure": "a calculated one from the Alexandria database"}, "ground_state": {"method": "r²SCAN", "program": "dft", "energy_above_hull_meV_per_atom": 15, "magnetic_order": "none"}, "run_times": {"this_property": ["r²SCAN single point with electric field gradients (20 atoms, 128 k-points): 20 s on 16 vCPUs (Intel Xeon)."]}}